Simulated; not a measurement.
{"formula": "HgMnI2", "space_group": "R-3m", "property": "effective masses", "method": {"name": "r²SCAN+U+rVV10 without spin–orbit coupling or phonons, as the bare bands' conductivity masses, averaged over each edge's carriers at 300 K", "program": "The DFT code and BoltzTraP2 26.3.1", "known_error": "We have no test on magnets, whose masses depend strongly on the functional and the U."}, "notes": ["A carrier's mass is the harmonic mean over directions.", "The distance to the next band is the least at one k-point, among the states within 0.1 eV of the edge.", "Spin–orbit coupling on its heavy atoms can change the masses markedly.", "The moments are held in their order, which a real crystal may have lost at 300 K. Another order, even of nearly the same energy, can halve or double a heavy mass.", "Values are capped at 50 mₑ. A heavier mass is only rough, and the interpolation's noise can make it far too light.", "These masses can depend strongly on the U, and with the same U two codes differed by a quarter in one of our tests. Real carriers in such a crystal may hop as small polarons, which are left out.", "The remaining notes are on the crystal's structure and ground state.", "In our tests on five chlorides and bromides, the gap in r²SCAN with a U was up to 1.5 eV too narrow.", "With spin–orbit coupling a gap in r²SCAN+U+rVV10 is usually too narrow, so it needn't be nearer the real one than the gap without.", "r²SCAN+U+rVV10 can choose the wrong magnetic order, or give one to a crystal that really has none."], "caution": "The crystal's structure or ground state is in some doubt; see the notes after the results.", "values": {"electron_mass_mₑ": 1.2, "electron_masses_by_direction_mₑ": {"in the ab plane": 0.77, "along c": "over 50"}, "electron_density_of_states_mass_mₑ": 3.7, "effective_density_of_conduction_states_at_300_K_per_cm3": 1.8e+20, "distance_to_the_next_conduction_band_of_its_spin_eV": 0.39, "hole_mass_mₑ": 1.6, "hole_masses_by_direction_mₑ": {"in the ab plane": 1.6, "along c": 1.7}, "hole_density_of_states_mass_mₑ": 5.0, "effective_density_of_valence_states_at_300_K_per_cm3": 2.8e+20, "distance_to_the_next_valence_band_of_its_spin_eV": 0.01}, "structure": {"cell": {"a": 4.092, "c": 28.787}, "sites": [["Hg", "3a", 0, 0, 0], ["Mn", "3b", 0, 0, 0.5], ["I", "6c", 0, 0, 0.2254]], "relaxed_in": "r²SCAN+U+rVV10 (U = 1.7 eV on Mn)", "starting_structure": "a calculated one from the Alexandria database"}, "ground_state": {"method": "r²SCAN+U+rVV10", "program": "dft", "energy_above_hull_meV_per_atom": 82, "magnetic_order": "antiferromagnetic"}, "notes_on_the_results": {"notes": ["Electrons: 0.77 mₑ in the ab plane and 320 along c, with a harmonic mean of 1.15. Their density-of-states mass, with all bands and valleys, is 3.67 mₑ. At the edge's own wavevector, the next band of its spin lies 0.39 eV higher. Among the states within 0.1 eV of the edge, that vertical distance is no smaller.", "The magnetic cell is twice as large as the crystal's primitive cell. That folds the bands, so the next band can be the same one, brought from another wavevector.", "The remaining notes are on the crystal's structure and ground state.", "The crystal's strongest bonds, judged by their lengths, formed layers before its relaxation, and now form a three-dimensional network."]}, "run_times": {"this_property": ["r²SCAN+U+rVV10 single point with band energies, 6 runs (8 atoms, 169 k-points, spin-polarised): from 5 s (bands at 28 k-points) to 27 s (bands at 320 k-points) on 16 vCPUs (AMD EPYC), summing to 97 s.", "r²SCAN+U+rVV10 single point with band energies (8 atoms, 169 k-points, bands at 1 k-point, spin-polarised): 16 s on 4 vCPUs (Intel Xeon).", "BoltzTraP2, band interpolation and Boltzmann transport (8 atoms, 10 bands, 442 irreducible k-points): 17 s on 4 vCPUs (AMD EPYC).", "Together these used 28 vCPU-minutes."]}}